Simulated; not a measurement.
{"formula": "Cu3VS4", "space_group": "P-43m", "property": "point defect", "of": {"defect": "Mg on Cu's site"}, "method": {"name": "HSE06 supercell at one k-point, with the atoms held where r²SCAN left them after a search in PBEsol, and corrected for its size", "program": "VASP 6.6.1, with our DFT code for the band gap and the permittivities, and pydefect 0.10.1 for the correction", "known_error": "Twenty donors' levels were 0.13 eV from measured ones on average, but the eight deeper than 0.1 eV were 0.3 off and the worst 1.2."}, "notes": ["Charges from +1 to −1 were calculated, in a supercell of 64 atoms whose images lie 10.8 Å apart. There, at one mean-value k-point, away from Γ, VASP relaxed nine defect structures with PBEsol, and then, with r²SCAN, the best at each charge that the defect held. A relaxation stops, often at its first step in the second functional, once it is predicted to gain under 4 meV more in the first or 8 meV in the second, and that gain is counted. One that runs out of steps may have up to 50 meV left. The size correction (after Kumagai and Oba) uses a static permittivity of 7.2.", "Each charge's spin was chosen in PBEsol, at a k-point that splits degenerate levels, so a higher one may be the true one. Only the nearest neighbours are listed, so longer bonds may be left out.", "The remaining notes are on the crystal's structure and ground state.", "r²SCAN puts Cu's and Ag's filled d levels too high, so such a compound's gap is typically 0.6 to 1.1 eV too narrow, and can close."], "caution": "Some of these results are doubtful; see the notes after them.", "structure": {"cell": {"a": 5.375}, "sites": [["Cu", "3c", 0, 0.5, 0.5], ["V", "1b", 0.5, 0.5, 0.5], ["S", "4e", 0.2632, 0.2632, 0.2632]], "relaxed_in": "r²SCAN", "starting_structure": "a measured one from the Crystallography Open Database"}, "values": {"host_band_gap_eV": 2.04, "stable_charges": [1, 0, -1], "transition_levels": [{"charges": "+1/0", "above_valence_band_eV": 0.74, "below_conduction_band_eV": 1.3}, {"charges": "0/-1", "above_valence_band_eV": 1.17, "below_conduction_band_eV": 0.86}]}, "ground_state": {"method": "r²SCAN", "program": "our DFT code", "energy_above_hull_meV_per_atom": 0, "magnetic_order": "none"}, "notes_on_the_results": {"notes": ["VASP then ran HSE06 on three of the defect's structures and on the perfect cell, with the atoms held. Those are the states that were stable in r²SCAN or might become so, and the hybrid hasn't tested any other charge. The valence-band top is the perfect cell's highest level, moved by r²SCAN's step from its k-point to the true top, and the gap of 2.0 eV is HSE06's by our DFT code.", "As the Fermi level rises through the gap, the defect's charge goes from +1 to 0, then −1. (+1/0) lies 0.74 eV above the valence-band top and 1.30 eV below the conduction-band bottom. (0/−1) lies 1.17 eV above the valence-band top and 0.86 eV below the conduction-band bottom.", "Counting from the valence-band top, the study from r²SCAN's energies, in the same gap, has (+1/0) at 1.05 eV; (0/−1) at 1.65 eV.", "At a charge of +1, it has 4 S at 2.40 Å and 2 V at 2.82 Å, where Cu had 4 S at 2.29 Å and 2 V at 2.69 Å. At a charge of 0, with one unpaired electron and 83% of the atoms' spin on one V, it has 4 S at 2.39 Å and 2 V at 2.81 Å, where Cu had 4 S at 2.29 Å and 2 V at 2.69 Å. At a charge of −1, with two unpaired electrons and 90% of the atoms' spin on two V, it has 4 S at 2.40 Å and 2 V at 2.80 Å, where Cu had 4 S at 2.29 Å and 2 V at 2.69 Å.", "At a charge of 0, HSE06 leaves a force of 0.8 eV/Å, net of any in the perfect cell, on an atom, so that state might gain up to some tenths of an eV by relaxing."]}, "run_times": {"this_property": ["Our DFT code, r²SCAN single point (8 atoms, 54 k-points): 7 s on 4 vCPUs (AMD EPYC).", "Our DFT code, HSE06 single point with band energies (8 atoms, 5×5×5 k-mesh, bands at 4 k-points): 64 s on 16 vCPUs (AMD EPYC).", "Our DFT code, r²SCAN single point with band energies (8 atoms, 128 k-points, bands at 4 k-points): 7 s on 4 vCPUs (AMD EPYC).", "Our DFT code, r²SCAN DFPT Γ-point phonons, permittivity and Born charges with their ground state (8 atoms, 5×5×5 k-mesh, further k-points of its own for the field's response): 19 s on 16 vCPUs (AMD EPYC).", "pydefect, finite-size charge corrections, 11 runs: 2 to 4 s each on 4 vCPUs, summing to 32 s.", "Its runs, timed or not, include those on the perfect crystal, and the semilocal search for the defect's structures."]}}